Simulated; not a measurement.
{"formula": "KGdS2", "space_group": "R-3m", "property": "Bader charges", "method": {"name": "r²SCAN+rVV10, with Bader's analysis of the density", "program": "our DFT code", "known_error": "In our tests on over 100 crystals, our DFT code's and VASP's mean charges of an element differed by 0.01 e in the median, and by about 0.3 e at most, in perchlorates, where our DFT code's match a calculation with all the electrons."}, "notes": ["A Bader charge is not an oxidation state: in a salt it's usually smaller, and in an alloy it also counts how the atoms share the space.", "Our own script averages the atoms' charges, and gives any maximum of the density on a bond between two like atoms of a non-metal or metalloid to those atoms.", "The remaining notes are on the crystal's structure and ground state.", "The gap in r²SCAN+rVV10 is typically 20 to 30% too narrow, by our tests.", "r²SCAN+rVV10 can choose the wrong magnetic order, or give one to a crystal that really has none."], "values": {"mean_charges_e": {"K": 0.8, "Gd": 1.94, "S": -1.37}, "mean_basin_volumes_Å3": {"K": 20.7, "Gd": 16.8, "S": 33.3}}, "structure": {"cell": {"a": 4.07, "c": 21.799}, "sites": [["K", "3a", 0, 0, 0], ["Gd", "3b", 0, 0, 0.5], ["S", "6c", 0, 0, 0.2353]], "relaxed_in": "r²SCAN+rVV10", "starting_structure": "a measured one from the Crystallography Open Database"}, "ground_state": {"method": "r²SCAN+rVV10", "program": "our DFT code", "energy_above_hull_meV_per_atom": 0, "magnetic_order": "antiferromagnetic"}, "notes_on_the_results": {"notes": ["The remaining notes are on the crystal's structure and ground state.", "An estimate puts this formula's other structure higher. It rests on a stored DFT result in our DFT code's r²SCAN, shifted by a fit to the scale of our DFT code's r²SCAN+rVV10. Only the shift depends on a structure that a learned potential relaxed."]}, "run_times": {"this_property": ["Our DFT code, r²SCAN+rVV10 single point with Bader charges (8 atoms, 200 k-points, spin-polarised): 17 s on 16 vCPUs (AMD EPYC)."]}}